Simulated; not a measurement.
{"formula": "Nb5Si3", "space_group": "I4/mcm", "property": "surface energy and work function", "of": {"face": "(1 0 1)", "termination": "Nb, with Si at 0.40 Å beneath it as cut"}, "method": {"name": "r²SCAN on a slab", "program": "dft", "known_error": "In our r²SCAN tests, work functions were 0.2 eV too low on average and up to 0.7 (37 faces of 16 crystals), and five elements' mean surface energies within 21% of measurement; compounds' are untested."}, "notes": ["The surface stress is rough: in our test on one face of a metal, it went from 0.8 to 1.9 N/m with the mesh and the thickness.", "The cut breaks 28.3 Nb–Si (2.65 to 2.93 Å), 26.5 Nb–Nb (2.53 to 3.29 Å) and 1.8 Si–Si (2.53 Å) bonds per nm², for the two new faces together.", "The slab is bare and stoichiometric. A learned potential (PET-OMat) chose its cut and starting positions, from which r²SCAN relaxed it. A reconstruction may have been missed, and no other thickness was tried.", "The remaining notes are on the crystal's structure and ground state.", "A real form can lie above another if it is made at high pressure or temperature. DFT can also misrank two forms, as r²SCAN puts rutile above anatase, and hcp Co above bcc."], "caution": "The crystal's structure or ground state is in some doubt; see the notes after the results.", "structure": {"cell": {"a": 10.05, "c": 5.063}, "sites": [["Nb", "4b", 0, 0.5, 0.25], ["Nb", "16k", 0.0761, 0.219, 0], ["Si", "4a", 0, 0, 0.25], ["Si", "8h", 0.1645, 0.6645, 0]], "relaxed_in": "r²SCAN", "starting_structure": "a measured one from the Crystallography Open Database", "slab": {"atoms": 48, "thickness_A": 13.6, "surface_cell": {"a": 7.54, "b": 7.54, "gamma": 83.5}}}, "values": {"surface_energy_J_per_m2": 2.27, "work_function_eV": 3.91, "tensile_surface_stress_averaged_over_directions_N_per_m": 1.4, "outer_atoms_move_out_from_slab_middle_A": {"Nb": -0.28}}, "ground_state": {"method": "r²SCAN", "program": "dft", "energy_above_hull_meV_per_atom": 44, "magnetic_order": "none"}, "notes_on_the_results": {"notes": ["The remaining notes are on the crystal's structure and ground state.", "The crystal lies 44 meV per atom above another structure of this formula, a measured one (COD 1528784) in space group I4/mcm too but with its atoms arranged differently."]}, "run_times": {"this_property": ["The learned potential PET-OMat, first guess at the structure, which DFT may not use (16 atoms): 15 s on 4 vCPUs (AMD EPYC).", "The learned potential PET-OMat, screening and relaxations of candidate slabs, 4 runs (at most 112 atoms): from 64 s (1 face) to 2.1 min (12 faces) on 16 vCPUs, summing to 5.6 min.", "r²SCAN relaxation in a fixed cell, 3 runs (cell with vacuum): from 34 s (32 atoms, 64 k-points, 6 steps) to 69 s (48 atoms, 32 k-points, 5 steps) on 16 vCPUs (AMD EPYC), summing to 2.8 min.", "r²SCAN single point, 5 runs: from 33 s (16 atoms, 1,210 k-points) to 66 s (48 atoms, 64 k-points, cell with vacuum) on 16 vCPUs (AMD EPYC), summing to 4.1 min.", "r²SCAN single point (16 atoms, 960 k-points): 2.8 min on 4 vCPUs (Intel Xeon Platinum 8259CL).", "Together these used 3.5 vCPU-hours.", "These runs were for 3 cuts of its faces together."]}}